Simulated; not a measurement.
{"formula": "SrO2", "space_group": "C2/c", "property": "dielectric response", "method": {"name": "r²SCAN perturbation theory, at 0 K", "program": "dft", "known_error": "In our tests against measurements, in r²SCAN, electronic permittivities of main-group and closed-shell compounds were typically 4% too high (65 crystals), and static ones under 20 were 4% off (85, mostly measured at room temperature)."}, "notes": ["The indices and the reflectance, at normal incidence, hold well below the gap and above the vibrations, and the polarisability is by Clausius and Mossotti's relation. A single permittivity is a mean over directions, and the single index and the reflectance follow from the mean electronic permittivity. The principal indices are listed lowest first, and the birefringence is their spread.", "Tensors have x along a and y in the plane of a and b, and a Born tensor is that of the atom at its site's listed position, with a row for each direction of the field.", "The listed frequencies are harmonic, at Γ and transverse, with each degenerate set given once. Stability away from Γ wasn't calculated.", "The remaining notes are on the crystal's structure and ground state.", "The gap in r²SCAN is typically 20 to 30% too narrow, by our tests."], "structure": {"cell": {"a": 7.241, "b": 3.811, "c": 7.443, "beta": 118.89}, "sites": [["Sr", "4e", 0, 0.1621, 0.25], ["O", "8f", 0.2347, 0.1639, 0.082]], "relaxed_in": "r²SCAN", "starting_structure": "a calculated one from the Open Quantum Materials Database"}, "values": {"static_permittivity": 8.35, "electronic_permittivity": 3.09, "ionic_permittivity": 5.27, "refractive_index": 1.76, "principal_refractive_indices": [1.697, 1.723, 1.846], "birefringence": 0.149, "reflectance_below_the_gap": 0.075, "electronic_polarisability_Å3_per_formula_unit": 4.4, "static_permittivity_tensor": [[8.03, 0, -0.59], [0, 8.07, 0], [-0.59, 0, 8.96]], "electronic_permittivity_tensor": [[3.03, 0, -0.24], [0, 2.97, 0], [-0.24, 0, 3.26]], "born_charges_e": [{"site": "Sr", "mean": 2.48, "tensor": [[2.46, 0, 0.12], [0, 2.46, 0], [0.03, 0, 2.51]]}, {"site": "O", "mean": -1.24, "tensor": [[-1.23, -0.04, -0.06], [-0.07, -1.23, -0.15], [-0.01, -0.13, -1.26]]}], "infrared_active_frequencies_cm-1": [206, 225, 233, 257, 271, 334], "permittivity_that_each_adds": [1.41, 1.53, 1.29, 0.02, 0.87, 0.15], "other_optical_frequencies_cm-1": [107, 109, 191, 246, 268, 313, 321, 870, 887], "highest_polar_longitudinal_frequency_cm-1": 414}, "measured": ["Measured on SrO2 (I4/mmm): highest zone-centre phonon 865 cm⁻¹ (powder, Raman)."], "ground_state": {"method": "r²SCAN", "program": "dft", "energy_above_hull_meV_per_atom": 6, "magnetic_order": "none"}, "notes_on_the_results": {"notes": ["Of the 5.27 that the ions add to the mean permittivity, 1.53 comes from the vibration at 225 cm⁻¹ (kinetic energy 76% O and 24% Sr), 1.41 from that at 206 cm⁻¹ (81% O and 19% Sr) and 1.29 from that at 233 cm⁻¹ (80% O and 20% Sr). The polar vibrations' mean frequency, weighted by what each adds and taken over inverse squares, is 229 cm⁻¹.", "The lowest optical vibration's kinetic energy is 93% Sr, and the highest one's 100% O.", "The structure's symmetry forbids piezoelectricity.", "The remaining notes are on the crystal's structure and ground state.", "The crystal lies 6 meV per atom above another structure of this formula, one from OQMD in space group C2/c too but with its atoms arranged differently."]}, "run_times": {"this_property": ["r²SCAN DFPT Γ-point phonons, permittivity and Born charges with their ground state (6 atoms, 108 k-points, further k-points of its own for the field's response): 11 s on 16 vCPUs (AMD EPYC)."]}}